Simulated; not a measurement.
{"formula": "CaMg14TiO16", "space_group": "Pmmm", "property": "electric field gradients and quadrupole couplings", "method": {"name": "r²SCAN+U (U = 1.4 eV on Ti)", "program": "dft", "known_error": "In our tests on 74 crystals, none a known magnet or with a U, 83 quadrupole couplings lay typically 10% from the measured ones, but small ones can be far off, and in four salts with nearly degenerate d orbitals Fe's Mössbauer splittings were mostly 1.6 to 3 times too large."}, "notes": ["The gradients are for atoms at rest. Vzz is the tensor's principal value of largest size. A coupling is the size of eQVzz/h, for the isotope's tabulated quadrupole moment Q (Stone, IAEA, INDC(NDS)-0833, 2021). A site's number counts its element's sites in the structure's order.", "The gradients are those of the magnetic state, whose order, uneven filling of the orbitals or slight distortion can give a site a gradient or an asymmetry that the structure's symmetry forbids. Where it makes a site's atoms differ, the largest is given. An NQR line leaves out the hyperfine field of that order, which would split it.", "The remaining notes are on the crystal's structure and ground state.", "In our tests on oxides, the gap in r²SCAN with a U missed measured ones by 0.5 eV on average, and was about as often too wide as too narrow.", "r²SCAN+U can choose the wrong magnetic order, or give one to a crystal that really has none."], "caution": "Some of these results are doubtful; see the notes after them.", "structure": {"cell": {"a": 4.278, "b": 8.544, "c": 8.547}, "sites": [["Ca", "1a", 0, 0, 0], ["Mg", "1e", 0, 0.5, 0], ["Mg", "1g", 0, 0.5, 0.5], ["Mg", "2o", 0.5, 0.2568, 0], ["Mg", "2p", 0.5, 0.253, 0.5], ["Mg", "2s", 0.5, 0, 0.2515], ["Mg", "2t", 0.5, 0.5, 0.2508], ["Mg", "4u", 0, 0.255, 0.2532], ["Ti", "1c", 0, 0, 0.5], ["O", "1b", 0.5, 0, 0], ["O", "1d", 0.5, 0, 0.5], ["O", "1f", 0.5, 0.5, 0], ["O", "1h", 0.5, 0.5, 0.5], ["O", "2m", 0, 0.2642, 0], ["O", "2n", 0, 0.2622, 0.5], ["O", "2q", 0, 0, 0.2573], ["O", "2r", 0, 0.5, 0.2508], ["O", "4v", 0.5, 0.2494, 0.2501]], "relaxed_in": "r²SCAN+U (U = 1.4 eV on Ti)", "starting_structure": "a calculated one from the Alexandria database"}, "values": {"sites": {"Ca": {"Vzz_1e21_V_per_m2": -3.49, "asymmetry": 0.57, "isotope": "43Ca", "quadrupole_coupling_size_MHz": 3.44, "highest_NQR_line_MHz": 0.713}, "Mg1": {"Vzz_1e21_V_per_m2": -1.85, "asymmetry": 0.03, "isotope": "25Mg", "quadrupole_coupling_size_MHz": 8.91, "highest_NQR_line_MHz": 2.67}, "Mg2": {"Vzz_1e21_V_per_m2": -1.29, "asymmetry": 0.11, "isotope": "25Mg", "quadrupole_coupling_size_MHz": 6.22, "highest_NQR_line_MHz": 1.86}, "Mg3": {"Vzz_1e21_V_per_m2": -0.071, "asymmetry": 0.82, "isotope": "25Mg", "quadrupole_coupling_size_MHz": 0.341, "highest_NQR_line_MHz": 0.093}, "Mg4": {"Vzz_1e21_V_per_m2": -0.022, "asymmetry": 0.41, "isotope": "25Mg", "quadrupole_coupling_size_MHz": 0.106, "highest_NQR_line_MHz": 0.031}, "Mg5": {"Vzz_1e21_V_per_m2": -0.2, "asymmetry": 0.44, "isotope": "25Mg", "quadrupole_coupling_size_MHz": 0.973, "highest_NQR_line_MHz": 0.282}, "Mg6": {"Vzz_1e21_V_per_m2": 0.117, "asymmetry": 0.41, "isotope": "25Mg", "quadrupole_coupling_size_MHz": 0.563, "highest_NQR_line_MHz": 0.164}, "Mg7": {"Vzz_1e21_V_per_m2": -0.118, "asymmetry": 0.42, "isotope": "25Mg", "quadrupole_coupling_size_MHz": 0.568, "highest_NQR_line_MHz": 0.165}, "Ti": {"Vzz_1e21_V_per_m2": 4.51, "asymmetry": 0.85, "Vzz_axis": "along a (towards a neighbouring O)", "isotope": "49Ti", "quadrupole_coupling_size_MHz": 26.9, "highest_NQR_line_MHz": 5.32}, "O1": {"Vzz_1e21_V_per_m2": -6.1, "asymmetry": 0.03, "isotope": "17O", "quadrupole_coupling_size_MHz": 3.78, "highest_NQR_line_MHz": 1.13}, "O2": {"Vzz_1e21_V_per_m2": 1.08, "asymmetry": 0.4, "isotope": "17O", "quadrupole_coupling_size_MHz": 0.67, "highest_NQR_line_MHz": 0.195}, "O3": {"Vzz_1e21_V_per_m2": 0.82, "asymmetry": 0.3, "isotope": "17O", "quadrupole_coupling_size_MHz": 0.507, "highest_NQR_line_MHz": 0.15}, "O4": {"Vzz_1e21_V_per_m2": 0.59, "asymmetry": 0.69, "isotope": "17O", "quadrupole_coupling_size_MHz": 0.363, "highest_NQR_line_MHz": 0.101}, "O5": {"Vzz_1e21_V_per_m2": -2.66, "asymmetry": 0.08, "isotope": "17O", "quadrupole_coupling_size_MHz": 1.64, "highest_NQR_line_MHz": 0.493}, "O6": {"Vzz_1e21_V_per_m2": 0.18, "asymmetry": 0.6, "isotope": "17O", "quadrupole_coupling_size_MHz": 0.111, "highest_NQR_line_MHz": 0.031}, "O7": {"Vzz_1e21_V_per_m2": -3.0, "asymmetry": 0.35, "isotope": "17O", "quadrupole_coupling_size_MHz": 1.85, "highest_NQR_line_MHz": 0.544}, "O8": {"Vzz_1e21_V_per_m2": 0.72, "asymmetry": 0.48, "isotope": "17O", "quadrupole_coupling_size_MHz": 0.445, "highest_NQR_line_MHz": 0.128}, "O9": {"Vzz_1e21_V_per_m2": 0.055, "asymmetry": 0.56, "isotope": "17O", "quadrupole_coupling_size_MHz": 0.034, "highest_NQR_line_MHz": 0.01}}}, "ground_state": {"method": "r²SCAN+U", "program": "dft", "energy_above_hull_meV_per_atom": 70, "magnetic_order": "antiferromagnetic"}, "notes_on_the_results": {"notes": ["Where the asymmetry is near 1, Vzz's sign and axis say little.", "The remaining notes are on the crystal's structure and ground state.", "The lowest calculated mixture of competing phases rests on the fitted energy of Ti, with which that metal's compounds are usually off by 0.1 eV for each of its atoms, and seldom by over 0.3. Alloys and other metal-rich compounds of Ti are left out in r²SCAN+U, and one of them might lower the mixture.", "The electrons with a U may settle in several states, and this is the lowest that a search found in this cell."]}, "run_times": {"this_property": ["r²SCAN+U single point with electric field gradients (64 atoms, 72 k-points, spin-polarised): 43 s on 16 vCPUs (AMD EPYC)."]}}